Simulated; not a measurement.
{"material": "amorphous B₀.₉Al₀.₁O₁.₂₉N₀.₁₄ on GaN", "family": "amorphous insulators on GaN and silicon carbide", "design": {"channel": "GaN", "host": "B", "guest": "Al", "share": 0.1, "nitrogen": 0.1}, "what": "one cell of amorphous B₀.₉Al₀.₁O₁.₂₉N₀.₁₄", "formula": "Al6B50N8O72", "method": "Quenched from the melt with the learned potential PET-MAD, which also gave the vibrations, and relaxed with its cell in r²SCAN (our DFT code). The gap with vibrations is from one snapshot, so its difference from the gap at rest is noisy. A gap is at Γ. It passes over one filled level for every 20 anions, and up to as many empty ones that are spread over fewer than ten atoms. The optical permittivity is from r²SCAN in VASP.", "check_against_measurements": {"summary": "Barriers for holes were compared with 18 photoemission values from three groups, mostly of simple oxides on GaN. A change of insulator within one group's values was 0.63 eV off, against 1.03 eV for predicting no change, but among the metal oxides alone it was hardly better than predicting no change. Barriers for electrons failed the same check (1.6 eV off, no better than no change), and oxynitrides, the interface's own dipole and the other properties are unchecked.", "properties": {"barrier for holes": {"bar": "missed, with an error in a change of 0.63 eV, where 0.5 was allowed and predicting no change gives 1.03", "least_change_taken_as_resolved": "0.65 eV"}}, "failed": {"barrier for electrons": "an error in a change of 1.63 eV, against a bar of 0.50 and 1.60 for predicting no change"}}, "known_limit": "Against 12 measured cases on GaN and SiC, ten of this method's conduction edges were within about 0.8 eV, as often high as low. MgO's was about 3 eV too low, and that of an oxide of Al and Ti 1.5 eV too high. So a change in the barrier for electrons between insulators was no better than predicting none.", "caveats": ["By our own rule, a cell is partly crystallised if its cations' strongest Bragg peak is over half a perfect crystal's. Glassy ones have 0.15 to 0.4 of it, and some lie between.", "The hybrid's gaps of these glasses can miss those of real films by about 2 eV either way. Silica's is 9.9 eV against a measured 8.9 (Afanas'ev and Stesmans, 2000), and MgO's barriers on GaN are 2.3 eV for holes and 0.1 for electrons, against a measured 1.2 and 2.8 (Supardan and colleagues, 2019)."], "quench_ps": 13.8, "partly_crystallised": false, "density_g_cm3": 1.673, "optical_permittivity_zz": 2.083, "gap_ev": {"r2scan": 5.506, "hse06": 6.45, "dielectric_dependent_pbe0": 9.259, "dielectric_dependent_pbe0_with_vibrations": 8.947}, "cations": {"Al": {"anions_around": 4.0, "median_bond_angstrom": 1.762}, "B": {"anions_around": 2.98, "median_bond_angstrom": 1.376}}, "largest_force_left_ev_angstrom": 0.049, "structure_from_learned_potential": {"lattice_angstrom": [[12.505, 0.0, 0.0], [0.0, 12.505, 0.0], [0.0, 0.0, 12.505]], "sites_fractional": [["B", 0.4314, 0.8201, 0.3109], ["O", 0.8619, 0.1115, 0.6448], ["O", 0.4595, 0.1528, 0.617], ["B", 0.9188, 0.1683, 0.2256], ["B", 0.0161, 0.2986, 0.1138], ["O", 0.1666, 0.6296, 0.35], ["O", 0.425, 0.3715, 0.6858], ["N", 0.6507, 0.2668, 0.3243], ["O", 0.5818, 0.653, 0.9894], ["O", 0.5399, 0.4761, 0.0446], ["B", 0.782, 0.5752, 0.0906], ["O", 0.3681, 0.6376, 0.481], ["B", 0.5461, 0.3158, 0.3052], ["B", 0.2246, 0.3701, 0.876], ["Al", 0.7846, 0.0554, 0.534], ["O", 0.4562, 0.2173, 0.7909], ["B", 0.3282, 0.809, 0.6351], ["B", 0.5007, 0.3053, 0.7184], ["B", 0.6315, 0.82, 0.3677], ["O", 0.1745, 0.7041, 0.177], ["B", 0.1241, 0.7454, 0.0883], ["B", 0.7097, 0.236, 0.2297], ["O", 0.9952, 0.2417, 0.2057], ["O", 0.4626, 0.542, 0.8866], ["B", 0.0642, 0.2131, 0.6865], ["B", 0.4147, 0.0918, 0.5346], ["O", 0.3574, 0.698, 0.9088], ["B", 0.2614, 0.1958, 0.2262], ["B", 0.6875, 0.9453, 0.9674], ["N", 0.182, 0.7386, 0.9873], ["B", 0.2974, 0.7452, 0.9878], ["O", 0.9103, 0.6246, 0.8326], ["O", 0.7706, 0.6708, 0.1448], ["O", 0.9499, 0.7942, 0.5058], ["O", 0.7603, 0.9746, 0.2663], ["B", 0.3672, 0.5344, 0.4494], ["O", 0.9657, 0.2669, 0.6831], ["B", 0.3989, 0.1738, 0.3534], ["O", 0.6108, 0.8769, 0.9651], ["O", 0.6392, 0.2926, 0.5187], ["O", 0.6844, 0.9842, 0.5967], ["B", 0.8258, 0.0576, 0.2518], ["O", 0.2535, 0.4336, 0.9651], ["O", 0.1466, 0.6119, 0.8376], ["N", 0.7642, 0.0133, 0.9671], ["O", 0.9186, 0.1323, 0.9519], ["O", 0.9382, 0.0615, 0.2496], ["O", 0.5732, 0.7525, 0.7752], ["B", 0.5287, 0.5661, 0.9705], ["B", 0.6766, 0.2932, 0.6208], ["B", 0.8816, 0.2259, 0.9883], ["O", 0.9688, 0.9081, 0.6331], ["N", 0.8032, 0.1702, 0.2277], ["B", 0.6833, 0.2367, 0.432], ["B", 0.9729, 0.6995, 0.7901], ["B", 0.1625, 0.3776, 0.2058], ["O", 0.6779, 0.859, 0.4589], ["Al", 0.6309, 0.7525, 0.9008], ["Al", 0.3751, 0.394, 0.2691], ["B", 0.9726, 0.7871, 0.1976], ["O", 0.3811, 0.1064, 0.9917], ["O", 0.9749, 0.7115, 0.6799], ["N", 0.1849, 0.4267, 0.7842], ["B", 0.6905, 0.6945, 0.2178], ["O", 0.3392, 0.7816, 0.3558], ["O", 0.0406, 0.7615, 0.8522], ["O", 0.1068, 0.3577, 0.1148], ["Al", 0.3713, 0.2169, 0.9131], ["B", 0.3224, 0.9896, 0.6696], ["O", 0.7391, 0.4833, 0.13], ["O", 0.7531, 0.1581, 0.4503], ["O", 0.7769, 0.2555, 0.9763], ["B", 0.4217, 0.1393, 0.7175], ["B", 0.1962, 0.3699, 0.6836], ["O", 0.3428, 0.4322, 0.1355], ["B", 0.3797, 0.6079, 0.8535], ["B", 0.8697, 0.2229, 0.6584], ["N", 0.7027, 0.792, 0.2794], ["N", 0.4427, 0.2716, 0.3172], ["O", 0.4111, 0.7546, 0.6786], ["O", 0.3524, 0.0634, 0.7487], ["O", 0.2602, 0.4124, 0.6035], ["O", 0.4436, 0.1131, 0.4339], ["B", 0.8604, 0.0419, 0.9178], ["B", 0.1193, 0.6901, 0.2717], ["O", 0.0206, 0.7356, 0.2829], ["B", 0.5178, 0.7839, 0.69], ["O", 0.3101, 0.9773, 0.1119], ["B", 0.3306, 0.7356, 0.455], ["B", 0.6881, 0.2783, 0.0291], ["N", 0.3146, 0.4945, 0.3562], ["B", 0.2151, 0.5398, 0.7964], ["B", 0.9317, 0.9022, 0.5176], ["O", 0.8834, 0.9793, 0.4689], ["O", 0.4209, 0.4654, 0.5198], ["B", 0.2135, 0.5334, 0.3218], ["O", 0.5325, 0.4191, 0.2603], ["O", 0.837, 0.5734, 0.9962], ["B", 0.3191, 0.0785, 0.0756], ["Al", 0.6117, 0.5024, 0.1794], ["O", 0.5232, 0.8094, 0.3681], ["B", 0.9701, 0.7929, 0.6143], ["B", 0.1256, 0.706, 0.8912], ["B", 0.3309, 0.4068, 0.0349], ["O", 0.4178, 0.339, 0.9871], ["O", 0.3534, 0.7974, 0.0648], ["O", 0.9521, 0.2998, 0.0277], ["O", 0.2591, 0.1613, 0.1241], ["O", 0.2487, 0.265, 0.8768], ["B", 0.3628, 0.883, 0.1306], ["O", 0.7825, 0.2859, 0.6461], ["O", 0.557, 0.8431, 0.6059], ["O", 0.7649, 0.7229, 0.8968], ["B", 0.5226, 0.3733, 0.0004], ["O", 0.2319, 0.3018, 0.2519], ["O", 0.0222, 0.7845, 0.0982], ["O", 0.6633, 0.2723, 0.1353], ["O", 0.2852, 0.7941, 0.5368], ["O", 0.4284, 0.8754, 0.2173], ["B", 0.8348, 0.6439, 0.9123], ["O", 0.6047, 0.6291, 0.2317], ["O", 0.0713, 0.1072, 0.7026], ["O", 0.3445, 0.0139, 0.5641], ["Al", 0.9598, 0.0269, 0.7175], ["O", 0.8826, 0.8443, 0.2094], ["O", 0.2859, 0.893, 0.6972], ["B", 0.369, 0.4192, 0.602], ["O", 0.1536, 0.2724, 0.6642], ["B", 0.6391, 0.8949, 0.5565], ["O", 0.9048, 0.9883, 0.834], ["O", 0.3054, 0.1372, 0.3074], ["B", 0.7863, 0.8672, 0.2532], ["O", 0.6065, 0.3043, 0.7059], ["O", 0.1505, 0.4735, 0.2526], ["O", 0.6004, 0.3099, 0.9662], ["O", 0.3186, 0.5674, 0.7726]]}, "structure_after_r2scan": {"lattice_angstrom": [[12.617, 0.315, 0.422], [0.315, 12.525, 0.076], [0.422, 0.076, 12.375]], "sites_fractional": [["B", 0.4178, 0.8051, 0.3248], ["O", 0.8664, 0.1153, 0.6321], ["O", 0.4739, 0.1414, 0.6148], ["B", 0.9205, 0.1383, 0.2098], ["B", 0.0187, 0.2798, 0.121], ["O", 0.1523, 0.6227, 0.3629], ["O", 0.4183, 0.3606, 0.6839], ["N", 0.655, 0.2589, 0.3114], ["O", 0.5752, 0.6545, 0.9766], ["O", 0.5416, 0.4764, 0.0329], ["B", 0.7715, 0.592, 0.0693], ["O", 0.3232, 0.6235, 0.5025], ["B", 0.5509, 0.3116, 0.2962], ["B", 0.2298, 0.3688, 0.8883], ["Al", 0.7964, 0.0539, 0.5238], ["O", 0.4653, 0.2099, 0.7888], ["B", 0.3194, 0.8179, 0.6373], ["B", 0.5002, 0.2999, 0.7135], ["B", 0.6084, 0.8194, 0.373], ["O", 0.1712, 0.7182, 0.1986], ["B", 0.1231, 0.7501, 0.1063], ["B", 0.7168, 0.2297, 0.2132], ["O", 0.0026, 0.2038, 0.2004], ["O", 0.4645, 0.5439, 0.8775], ["B", 0.0555, 0.2221, 0.6898], ["B", 0.4233, 0.0909, 0.5338], ["O", 0.3539, 0.7006, 0.9051], ["B", 0.2666, 0.1955, 0.2331], ["B", 0.6881, 0.9448, 0.9727], ["N", 0.1849, 0.7421, 0.0043], ["B", 0.2984, 0.7463, 0.9938], ["O", 0.9202, 0.6577, 0.8116], ["O", 0.7439, 0.6863, 0.1232], ["O", 0.0178, 0.8086, 0.5034], ["O", 0.7441, 0.9695, 0.2612], ["B", 0.3477, 0.5275, 0.4552], ["O", 0.9573, 0.2732, 0.6696], ["B", 0.4071, 0.1727, 0.3513], ["O", 0.6111, 0.8829, 0.9624], ["O", 0.6383, 0.2857, 0.5059], ["O", 0.6927, 0.9889, 0.587], ["B", 0.8171, 0.0416, 0.2355], ["O", 0.2581, 0.4301, 0.9762], ["O", 0.1486, 0.6113, 0.8642], ["N", 0.762, 0.0101, 0.9874], ["O", 0.9209, 0.1165, 0.9713], ["O", 0.9286, 0.0295, 0.2325], ["O", 0.5545, 0.7648, 0.7745], ["B", 0.5278, 0.5677, 0.9585], ["B", 0.6754, 0.2922, 0.6057], ["B", 0.8921, 0.2189, 0.9917], ["O", 0.9846, 0.9188, 0.6336], ["N", 0.8064, 0.1553, 0.2061], ["B", 0.6884, 0.2293, 0.4181], ["B", 0.0008, 0.7199, 0.7916], ["B", 0.156, 0.3735, 0.2155], ["O", 0.658, 0.8647, 0.4554], ["Al", 0.6206, 0.7605, 0.8917], ["Al", 0.3828, 0.3963, 0.2693], ["B", 0.9592, 0.7757, 0.2105], ["O", 0.3968, 0.1019, 0.9951], ["O", 0.0419, 0.7324, 0.6844], ["N", 0.1869, 0.4285, 0.8009], ["B", 0.6656, 0.7006, 0.2074], ["O", 0.3261, 0.7641, 0.3684], ["O", 0.0507, 0.7714, 0.8706], ["O", 0.0935, 0.3519, 0.1343], ["Al", 0.3815, 0.2137, 0.9173], ["B", 0.3246, 0.9975, 0.6745], ["O", 0.7361, 0.497, 0.1087], ["O", 0.7643, 0.1536, 0.4349], ["O", 0.7957, 0.2619, 0.9596], ["B", 0.433, 0.1324, 0.718], ["B", 0.1915, 0.3737, 0.6985], ["O", 0.3507, 0.4294, 0.1374], ["B", 0.3784, 0.6094, 0.85], ["B", 0.8679, 0.2273, 0.6424], ["N", 0.6751, 0.7919, 0.2766], ["N", 0.4489, 0.2693, 0.3101], ["O", 0.4102, 0.7641, 0.6623], ["O", 0.3592, 0.0642, 0.7534], ["O", 0.2553, 0.4114, 0.6123], ["O", 0.4545, 0.1131, 0.4309], ["B", 0.8564, 0.0385, 0.9303], ["B", 0.1075, 0.6891, 0.2884], ["O", 0.003, 0.7235, 0.297], ["B", 0.507, 0.8024, 0.6885], ["O", 0.3238, 0.9758, 0.1226], ["B", 0.3046, 0.7258, 0.4711], ["B", 0.7021, 0.2822, 0.0129], ["N", 0.3081, 0.4921, 0.3578], ["B", 0.2159, 0.5401, 0.8117], ["B", 0.9627, 0.9062, 0.5168], ["O", 0.8984, 0.9683, 0.4655], ["O", 0.4127, 0.4587, 0.5162], ["B", 0.2061, 0.5301, 0.3261], ["O", 0.5365, 0.4171, 0.2532], ["O", 0.8369, 0.5948, 0.9759], ["B", 0.3321, 0.0755, 0.0821], ["Al", 0.608, 0.5057, 0.1668], ["O", 0.5025, 0.8021, 0.3883], ["B", 0.0249, 0.8089, 0.614], ["B", 0.1297, 0.7098, 0.9119], ["B", 0.3393, 0.4041, 0.0374], ["O", 0.4289, 0.3372, 0.9824], ["O", 0.3557, 0.7955, 0.0655], ["O", 0.9602, 0.2876, 0.0333], ["O", 0.2687, 0.1604, 0.1302], ["O", 0.259, 0.2638, 0.8867], ["B", 0.3656, 0.8742, 0.1379], ["O", 0.7804, 0.2895, 0.6246], ["O", 0.546, 0.8809, 0.6198], ["O", 0.7536, 0.7308, 0.8668], ["B", 0.5313, 0.3735, 0.9904], ["O", 0.2268, 0.2982, 0.2594], ["O", 0.0169, 0.7788, 0.1117], ["O", 0.6758, 0.2771, 0.1216], ["O", 0.2639, 0.7959, 0.5512], ["O", 0.4221, 0.8538, 0.2263], ["B", 0.8339, 0.6635, 0.8891], ["O", 0.5869, 0.6305, 0.2237], ["O", 0.0648, 0.1165, 0.7099], ["O", 0.345, 0.0241, 0.5666], ["Al", 0.9575, 0.0362, 0.717], ["O", 0.8623, 0.8227, 0.221], ["O", 0.2826, 0.9044, 0.7029], ["B", 0.3632, 0.4137, 0.6039], ["O", 0.1417, 0.2833, 0.6826], ["B", 0.6325, 0.9106, 0.5554], ["O", 0.8935, 0.997, 0.833], ["O", 0.3153, 0.1383, 0.3128], ["B", 0.7642, 0.8596, 0.2542], ["O", 0.6046, 0.3055, 0.695], ["O", 0.1497, 0.4739, 0.2548], ["O", 0.6144, 0.3123, 0.9533], ["O", 0.3168, 0.5674, 0.7758]]}, "run_times": ["r²SCAN and HSE06 on the channel's crystal in our DFT code (4 atoms): 11 s on 16 vCPUs (Intel Xeon).", "melt, quench and vibrations of the glass with PET-MAD, 6 runs (136 atoms): 2,323 to 4,282 s each on 4 vCPUs (AMD EPYC).", "r²SCAN relaxation of the glass in our DFT code, 6 runs (136 atoms): 368 to 772 s each on 16 vCPUs (Intel Xeon).", "levels of the glass in our DFT code, once with HSE06 and twice with dielectric-dependent PBE0, 6 runs (136 atoms): 414 to 582 s each on 16 vCPUs (Intel Xeon).", "melt and quench of the insulator on the channel with PET-MAD, 10 runs (320 atoms): 1,264 to 1,703 s each on 16 vCPUs (AMD EPYC, Intel Xeon).", "r²SCAN relaxation of the stack in our DFT code, 10 runs (410 atoms): 531 to 2,457 s each on 16 vCPUs (Intel Xeon)."]}